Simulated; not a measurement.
{"formula": "CaWO4", "space_group": "I4_1/a", "property": "phonon spectrum", "method": {"name": "harmonic phonons by finite displacements in r²SCAN", "program": "The DFT code for the forces and phonopy 4.13 for the interpolation, with our own scripts for the force constants and sums", "known_error": "In our tests of r²SCAN on insulators without moments, the highest optical frequency at Γ, without any longitudinal shift, was typically 1.3% from the measured one (91 crystals) and the entropy at 298 K 1.2% (62), with nine in ten within about 6 and 4%, but one soft polar mode was 30% too low."}, "notes": ["The force constants are from frozen waves at 10 distinct wavevectors, on a superlattice that is at least 14 Å across.", "The LO–TO splitting is from Born charges and ε∞ found by perturbation theory with r²SCAN.", "The sums over the modes are given whether or not the crystal survives to each temperature, and leave out anharmonicity and thermal expansion.", "An instability between the calculated wavevectors could be missed, as could a weak one to a uniform strain.", "The Debye temperature is that of a Debye spectrum with the same mean frequency, and can lie far from the usual one, which rests on the sound waves.", "The dispersion's lines are in the reciprocal axes of the conventional cell, and run from Γ up to the wave that doubles the primitive cell. At ζ = 0 the longitudinal modes have their shift for that direction.", "Wavevectors q are in the reciprocal axes of the conventional cell.", "The values leave out spin–orbit coupling.", "The remaining notes are on the crystal's structure and ground state.", "In a wide-gap oxide of Ti, V, Nb, Ta, Mo or W, the gap in r²SCAN is typically 0 to 15% below the measured edge of absorption, by our tests."], "structure": {"origin_choice": 2, "cell": {"a": 5.243, "c": 11.342}, "sites": [["Ca", "4a", 0, 0.25, 0.125], ["W", "4b", 0, 0.25, 0.625], ["O", "16f", 0.1533, 0.0086, 0.711]], "relaxed_in": "r²SCAN", "starting_structure": "a measured one from the Crystallography Open Database"}, "values": {"has_imaginary_modes": false, "highest_frequency_cm-1": 929, "optical_frequencies_at_gamma_cm-1": [85, 119, 119, 144, 144, 177, 195, 195, 201, 201, 216, 223, 240, 271, 277, 277, 306, 306, 333, 333, 403, 406, 406, 436, 441, 785, 794, 794, 800, 800, 840, 920, 925], "frequencies_at_zone_boundary_cm-1": {"q = (0, 0, 1)": [55, 55, 79, 79, 88, 88, 157, 157, 180, 180, 204, 204, 207, 207, 219, 219, 227, 227, 346, 346, 349, 349, 375, 375, 406, 406, 432, 432, 781, 781, 813, 813, 868, 868, 924, 924], "q = (1/2, 0, 1/2)": [55, 70, 88, 105, 113, 116, 157, 160, 175, 175, 202, 203, 204, 222, 227, 245, 254, 278, 288, 324, 327, 365, 367, 391, 403, 414, 422, 422, 781, 788, 798, 813, 828, 895, 921, 929], "q = (1/2, 1/2, 0)": [78, 78, 99, 99, 106, 106, 162, 162, 188, 188, 195, 195, 211, 211, 227, 227, 272, 272, 312, 312, 346, 346, 385, 385, 393, 393, 418, 418, 791, 791, 808, 808, 850, 850, 928, 928]}, "dispersion_cm-1": {"(ζ, 0, 0)": {"ζ = 0": [0, 0, 0, 85, 119, 119, 144, 150, 177, 195, 195, 201, 216, 223, 240, 250, 271, 277, 277, 306, 333, 333, 362, 403, 406, 406, 436, 441, 785, 794, 800, 800, 840, 903, 920, 925], "ζ = 1/2": [57, 65, 92, 104, 110, 116, 150, 158, 186, 187, 198, 202, 204, 210, 225, 250, 251, 260, 312, 322, 327, 368, 368, 392, 399, 407, 419, 427, 779, 791, 797, 811, 833, 894, 921, 929], "ζ = 1": [55, 55, 79, 79, 88, 88, 157, 157, 180, 180, 204, 204, 207, 207, 219, 219, 227, 227, 346, 346, 349, 349, 375, 375, 406, 406, 432, 432, 781, 781, 813, 813, 868, 868, 924, 924]}, "(ζ, ζ, 0)": {"ζ = 0": [0, 0, 0, 85, 119, 119, 144, 150, 177, 195, 195, 201, 216, 223, 240, 250, 271, 277, 277, 306, 333, 333, 362, 403, 406, 406, 436, 441, 785, 794, 800, 800, 840, 903, 920, 925], "ζ = 1/4": [52, 54, 81, 104, 112, 115, 153, 165, 173, 188, 190, 194, 224, 226, 232, 251, 254, 279, 297, 307, 312, 351, 387, 389, 393, 407, 419, 434, 787, 798, 800, 810, 823, 894, 922, 928], "ζ = 1/2": [78, 78, 99, 99, 106, 106, 162, 162, 188, 188, 195, 195, 211, 211, 227, 227, 272, 272, 312, 312, 346, 346, 385, 385, 393, 393, 418, 418, 791, 791, 808, 808, 850, 850, 928, 928]}, "(0, 0, ζ)": {"ζ = 0": [0, 0, 0, 85, 119, 119, 144, 144, 179, 195, 195, 201, 201, 216, 223, 271, 277, 277, 306, 306, 322, 333, 333, 403, 406, 406, 441, 451, 794, 794, 800, 800, 840, 895, 920, 925], "ζ = 1/2": [34, 34, 60, 83, 104, 104, 152, 152, 175, 185, 185, 209, 209, 222, 222, 238, 238, 250, 328, 334, 334, 346, 350, 391, 406, 406, 437, 443, 785, 785, 808, 808, 849, 887, 922, 925], "ζ = 1": [55, 55, 79, 79, 88, 88, 157, 157, 180, 180, 204, 204, 207, 207, 219, 219, 227, 227, 346, 346, 349, 349, 375, 375, 406, 406, 432, 432, 781, 781, 813, 813, 868, 868, 924, 924]}}, "density_of_states": {"bin_width_cm-1": 50, "percent_of_modes": [1, 9, 7, 15, 13, 6, 8, 9, 10, 0, 0, 0, 0, 0, 0, 7, 6, 3, 6]}, "mean_frequency_cm-1": 375, "mean_frequency_by_element_cm-1": {"Ca": 204, "W": 192, "O": 464}, "debye_temperature_of_the_mean_frequency_K": 719, "widest_gap_cm-1": 325, "branch_groups": [{"branches": 6, "range_cm-1": [0, 122], "kinetic_energy_percent": {"W": 76, "O": 19}}, {"branches": 22, "range_cm-1": [144, 451], "kinetic_energy_percent": {"O": 71, "Ca": 26}}, {"branches": 6, "range_cm-1": [776, 903], "kinetic_energy_percent": {"O": 89, "W": 11}}, {"branches": 2, "range_cm-1": [920, 929], "kinetic_energy_percent": {"O": 100}}], "zero_point_energy_meV_per_atom": 69.7, "vibrational_free_energy_meV_per_atom": {"50 K": 69, "100 K": 68, "200 K": 57, "298 K": 39, "600 K": -52, "1000 K": -226}, "vibrational_entropy_J_per_K_mol_atoms": {"50 K": 1.7, "100 K": 5.8, "200 K": 14.2, "298 K": 21.0, "600 K": 35.7, "1000 K": 47.7}, "isochoric_heat_capacity_J_per_K_mol_atoms": {"50 K": 3.5, "100 K": 8.8, "200 K": 15.3, "298 K": 18.7, "600 K": 22.7, "1000 K": 24.1}, "isochoric_specific_heat_at_298_K_J_per_g_K": 0.389, "mean_on_site_force_constant_N_per_m": {"Ca": 107, "W": 993, "O": 271}, "rms_displacement_along_one_axis_at_298_K_Å": {"Ca": 0.084, "W": 0.076, "O": 0.097}, "rms_displacement_along_one_axis_at_0_K_Å": {"Ca": 0.048, "W": 0.031, "O": 0.059}, "rms_displacement_by_axis_at_298_K_Å": {"Ca": {"c": 0.082, "perpendicular to c": 0.085}, "W": {"c": 0.086, "perpendicular to c": 0.071}, "O": {"c": 0.097, "perpendicular to c": 0.097}}}, "measured": ["The measured heat capacity is 19.02 J/(K·mol of atoms), at 298 K, by adiabatic calorimetry (Lyon and Westrum, The Journal of Chemical Physics, 1968).", "The measured standard entropy is 21.07 J/(K·mol of atoms), at 298 K, by adiabatic calorimetry (Lyon and Westrum, The Journal of Chemical Physics, 1968).", "The measured highest Raman-active phonon that isn't an LO mode is 910 cm⁻¹, by Raman scattering, on a single crystal (Frank et al., Crystals, 2019).", "A measured heat capacity is at constant pressure, and so tends to lie above one at constant volume. It also includes any share of the spins and of the conduction electrons.", "A measured entropy includes any share of the spins and of the conduction electrons, and what expansion adds, which a value at a fixed volume leaves out.", "A measured frequency includes anharmonicity, which a harmonic one leaves out, and a mode that the measurement doesn't see can lie higher.", "Measured: Debye temperature 349.1 K (tetragonal, 293 K, from elastic constants, Hill average of measured adiabatic single-crystal elastic constants).", "Measured: Debye temperature 349.5 K (tetragonal, 293 K, from elastic constants, Hill average of measured adiabatic single-crystal elastic constants).", "Measured: Debye temperature 355 K.", "Measured: heat capacity 114.1 J/(mol K), or 19.02 J/(K·mol of atoms) (single crystal, 298.15 K, adiabatic calorimetry).", "Measured: heat capacity 27.9 cal/(mol K) (292 to 322 K).", "Measured: heat capacity 116 J/(mol K) (scheelite, 292 to 323 K).", "Measured: highest zone-centre phonon 912 cm⁻¹ (scheelite, quoted from earlier observation).", "Measured: highest zone-centre phonon 912 cm⁻¹ (scheelite, single crystal, Raman, Ag mode).", "Measured: standard entropy 126 J/(mol K), or 21 J/(K·mol of atoms) (tetragonal).", "Measured: standard entropy 126.4 J/(mol K) (scheelite, 298.15 K)."], "ground_state": {"method": "r²SCAN", "program": "dft", "energy_above_hull_meV_per_atom": 0, "magnetic_order": "none"}, "notes_on_the_results": {"notes": ["The optical frequencies at Γ are without the shift of the longitudinal modes, which takes none above the highest.", "The zone's boundary is listed only where a wave doubles the cell. The softest mode there has 74% of its kinetic energy on W and 18% on O, and moves the atoms mostly perpendicular to c. W moves furthest.", "The remaining notes are on the crystal's structure and ground state.", "An estimate puts this formula's other structure higher. It rests on a stored DFT result in the DFT code's r²SCAN+rVV10, shifted by a fit to the scale of the DFT code's r²SCAN. Only the shift depends on a structure that a learned potential relaxed."]}, "run_times": {"this_property": ["r²SCAN single point, 11 runs (12 atoms, 128 k-points): 9 to 26 s each on 4 vCPUs (AMD EPYC), summing to 4.0 min.", "r²SCAN single point, 88 runs: from 11 s (24 atoms, 64 k-points) to 35 s (48 atoms, 32 k-points) on 16 vCPUs, summing to 31 min.", "r²SCAN DFPT permittivity and Born charges with their ground state (12 atoms, 75 k-points, further k-points of its own for the field's response): 5 s on 16 vCPUs (AMD EPYC).", "phonopy, phonon spectrum and thermal properties from given force constants (12 atoms): 7 s on 4 vCPUs (AMD EPYC).", "phonopy, phonon density of states from given force constants (12 atoms): 3 s on 4 vCPUs (AMD EPYC).", "phonopy, phonon dispersion from given force constants (12 atoms): 2 s on 4 vCPUs (AMD EPYC).", "Together these used 8.6 vCPU-hours."]}}